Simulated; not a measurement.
{"material": "amorphous Ge₀.₉In₀.₁O₁.₉₅ on InGaP₂", "family": "amorphous insulators on silicon, germanium and other cubic channels", "design": {"channel": "InGaP2", "host": "Ge", "guest": "In", "share": 0.1, "nitrogen": 0}, "what": "band alignment of amorphous Ge₀.₉In₀.₁O₁.₉₅ and InGaP₂(001), as the mean of 10 stacks", "method": "A stack is periodic, with two abrupt interfaces on InGaP₂(001), and has no native oxide, interlayer, hydrogen or fixed charge. Both of the channel's faces end in Ga and In. The insulator has just enough extra anions to take the electrons of the faces' cut bonds. The channel is an unstrained, ordered cell of eight atoms, and not a random alloy. The insulator was melted and quenched between the faces by the learned potential PET-MAD, with every mass set to 25 u, under restraints that keep the channel whole, its back bonds free of anions, the anions apart and the film unpolarised. Then r²SCAN relaxed it for up to about eight steps at one k-point, with the channel's inner planes held, and lined up the two sides by the potentials at their atoms. The insulator's edges are medians over 6 cells of the glass alone, which PET-MAD quenched and r²SCAN relaxed. They are from PBE0 with 1/ε∞ of exact exchange, in one snapshot of PET-MAD's zero-point and 300 K vibrations. The channel's edges are HSE06's at r²SCAN's lattice, with the valence edge raised as spin–orbit coupling raises r²SCAN's. The code is our DFT code, but for the channel's lattice and spin–orbit shift and the glass's ε∞, which are VASP's. The optical permittivity is from r²SCAN in VASP.", "check_against_measurements": {"summary": "This method failed its check, against internal photoemission from one group on 12 channels and photoemission from seven groups on silicon. Between channels, a change in the insulator's conduction edge over the channel's valence edge was 0.68 eV off (root mean square), where 0.5 was allowed and predicting no change gives 0.70. A change of insulator was 0.69 eV off for electrons, against 0.64, and 0.87 for holes, against 0.92. Without silica, both were about twice as far off as predicting no change. Against internal photoemission, the conduction edges of insulators other than silica lay 0.5 eV too low on silicon, on average, and 0.5 eV too high on germanium. Barriers for holes were 0.7 eV too high on average, and Al₂O₃'s and HfO₂'s on silicon 0.9 to 2.3 eV too high. Nine of the alloy channels weren't compared, SiGe among them. The channel's gap, which the barrier for electrons subtracts, is unchecked, as are the density, the permittivity and the bonds.", "properties": {}}, "caveats": ["The potential feels no long-range field, and it sets where the ions near the interface end up, and so the interface's dipole. Melting eight pairs again in r²SCAN moved their mean barriers by up to 0.7 eV, and the standard errors leave that out.", "A stack has a gap if r²SCAN gives it over 0.3 eV at its one k-point. The others are averaged in, and the mean is unsound if they are the majority.", "By our own rule, a cell is partly crystallised if its cations' strongest Bragg peak is over half a perfect crystal's. Glassy ones have 0.15 to 0.4 of it, and some lie between.", "The hybrid's gaps of these glasses can miss those of real films by about 2 eV either way. Silica's is 9.9 eV against a measured 8.9 (Afanas'ev and Stesmans, 2000)."], "percent_of_stacks_with_a_gap": 70.0, "channel_gap_ev": 1.741, "values": {"electron_barrier_ev": 0.846, "hole_barrier_ev": 3.683, "insulator_gap_ev": 6.271, "density_g_cm3": 3.791, "optical_permittivity": 2.655}, "standard_errors_of_sampling": {"electron_barrier_ev": 0.179, "hole_barrier_ev": 0.21, "insulator_gap_ev": 0.147, "density_g_cm3": 0.065, "optical_permittivity": 0.04}, "standard_deviation_between_stacks_ev": 0.553, "with_the_glass_edges_from": {"r2scan": {"electron_barrier_ev": -0.158, "hole_barrier_ev": 1.619}, "hse06": {"electron_barrier_ev": 0.192, "hole_barrier_ev": 2.441}, "dielectric_dependent_pbe0_at_rest": {"electron_barrier_ev": 1.005, "hole_barrier_ev": 3.761}}, "partly_crystallised_but_counted_with_the_rest": {"stacks": "0 of 10", "cells_of_the_glass": "0 of 6"}, "definitions": "The barrier for holes is the channel's valence edge less the insulator's, and that for electrons is the insulator's conduction edge less the channel's. By our own rule, the glass's valence edge passes over one filled level for every 20 anions, which in oxides usually puts it 0.2 to 0.7 eV under the highest, and with nitrogen can put it further. Its conduction edge passes over up to as many empty levels that are spread over fewer than ten atoms.", "run_times": ["r²SCAN and HSE06 on the channel's crystal in our DFT code (8 atoms): 85 s on 16 vCPUs (Intel Xeon).", "melt, quench and vibrations of the glass with PET-MAD, 6 runs (115 atoms): 875 to 4,370 s each on 4 vCPUs (AMD EPYC, Intel Xeon).", "r²SCAN relaxation of the glass in our DFT code, 6 runs (115 atoms): 143 to 921 s each on 16 vCPUs (AMD EPYC, Intel Xeon).", "levels of the glass in our DFT code, once with HSE06 and twice with dielectric-dependent PBE0, 6 runs (115 atoms): 534 to 955 s each on 16 vCPUs (AMD EPYC, Intel Xeon).", "melt and quench of the insulator on the channel with PET-MAD, 10 runs (233 atoms): 832 to 1,341 s each on 16 vCPUs (AMD EPYC, Intel Xeon).", "r²SCAN relaxation of the stack in our DFT code, 10 runs (233 atoms): 201 to 411 s each on 16 vCPUs (AMD EPYC, Intel Xeon)."]}